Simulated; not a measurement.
{"material": "amorphous SiO₂/largely crystalline HfO₂ with an oxide layer of 50% Ge and 50% Rb, at 3.6×10¹⁴ cations/cm²", "family": "thinner and thicker dipole layers between amorphous silica and largely crystalline hafnia", "design": {"dopant": "Rb", "codopant": "Ge", "share": 50, "cations": 4}, "added_cations_1e14_per_cm2": {"Ge": 1.81, "Rb": 1.81}, "method": "Learned potentials made this structure. NEP89 quenched the two films, and PET-MAD relaxed them, and then, with every mass set to 25 u, melted the middle of the stack at 5000 K, held it at 3200 K for 4.5 ps, cooled it to 1400 K in 9 ps and then to 100 K, and relaxed it. r²SCAN at 500 eV (PAW, Γ point, dipole correction) then relaxed it for up to 12 steps, towards 0.12 eV/Å. Atoms tagged 0 stayed where the potentials put them, and those tagged 2 moved as one body. The undoped stacks' and crystalline oxides' values were calculated beforehand in the DFT code, with the same PAW files. A threshold shift is the vacuum step of a blank, which is the same stack with a layer of HfO₂, less this stack's. The blank's layer has as many cations as this one. What HSE06 adds to the blank is taken from a blank with eight. No cell was tested for whether bonds still join the silica to the hafnia.", "check_against_measurements": "At this dose the method failed its check. With La, Al and Y, mean shifts from the blank were 0.165 V off, where predicting no shift gives 0.166, though the three came out in the measured order. From the stack with no layer, which wasn't the check's zero, they were 0.05 V off. The measured values were interpolated or scaled from other doses, and the other elements and quantities are unchecked at this one. No measured shift was compared for Ge. No measured shift was compared for Rb.", "limits": "There is no silicon channel, gate metal or fixed charge, and the layer was put at the interface by hand. The potentials have no explicit long-range electrostatics. PET-MAD's energies favour large dipoles more than r²SCAN's do, so it probably exaggerates differences between layers. The slab's free faces can set its gap. The melt's height is fixed by an assumed volume for each oxide, which the added thickness mostly repeats.", "note": "This is one small glass. Its step scatters from glass to glass by 0.6 to 1.2 V, depending on the layer, so only the mean of many is a prediction. A state's shares are as the DFT code divides it among the atoms, and another division would give other shares.", "zero_of_the_shifts": "The blank only adds HfO₂ to HfO₂, which should shift nothing, yet its vacuum step lies 0.21 ± 0.05 V from that of the stack with no layer, for an unknown cause. So the zero of these shifts is unsure by about that much, and those from the blank were mostly more negative than the measured ones.", "threshold_shift_of_all_cells_V": {"mean": -0.811, "standard_error": 0.086, "cells": 125, "mean_from_the_stack_with_no_layer": -0.596}, "r2SCAN": {"vacuum_step_hafnia_less_silica_eV": -1.442, "slab_gap_eV": 3.51, "highest_filled_state_shares": {"O": 0.92, "Si": 0.06, "Hf": 0.0, "Ge": 0.0, "Rb": 0.02}, "lowest_empty_state_shares": {"O": 0.42, "Si": 0.0, "Hf": 0.57, "Ge": 0.0, "Rb": 0.0}, "threshold_shift_V": 0.27, "largest_force_left_eV_per_angstrom": 0.078, "dopants": {"Ge": {"effective_coordination_number": 3.98, "oxygen_bond_angstrom": 1.748, "share_of_its_oxygens_on_Si": 0.43, "share_of_its_oxygens_on_Hf": 0.43}, "Rb": {"effective_coordination_number": 4.62, "oxygen_bond_angstrom": 2.942, "share_of_its_oxygens_on_Si": 0.6, "share_of_its_oxygens_on_Hf": 0.5}}, "Si_O_Si_bridges": 44, "oxygens_on_one_Si": 8, "O_O_bonds": 0}, "structure_from_the_learned_potentials": {"cell_angstrom": [10.5, 10.5, 28.0], "elements": "O Si O Si O O O Si O O Si Si O O Si Si O Si O Si O O O O O O Si O O Si Si O Si O O O O O O O O O Si O Si Si Si Si O O O O O O O O Si Si O O O O Si Si O O Si O O O O Si O O Hf O Hf O O O O O O O Hf Hf O Hf O O O O O O O O O O O Hf O Hf O O O Hf Hf O Hf O Hf O O O O Hf O O O O O Hf Hf Hf O Hf O Hf O O O O O Hf Hf O Hf Hf Hf O Hf O Hf O Ge O O O Ge Rb O Rb O", "tags": "100110101110011100010110001110011100100000011001011110001000101100111110121121111111111222122111222222212111222122212121222111112221211222211122111111111", "positions_angstrom": [[5.83, 1.682, 12.506], [8.084, 5.656, 6.561], [2.458, 1.23, 7.757], [0.854, 1.699, 11.953], [4.075, 6.252, 9.927], [4.621, 7.228, 5.466], [2.506, 3.141, 9.76], [8.967, 0.831, 7.145], [3.663, 7.289, 12.505], [8.284, 6.824, 10.429], [3.04, 3.564, 11.221], [7.81, 8.662, 6.762], [7.625, 8.585, 8.396], [9.758, 9.49, 10.832], [3.128, 6.513, 11.272], [6.63, 9.243, 9.479], [8.011, 5.58, 8.189], [2.859, 3.557, 5.728], [8.404, 7.239, 6.234], [7.234, 5.36, 13.435], [5.014, 1.647, 7.204], [5.792, 5.604, 16.867], [10.087, 2.731, 11.941], [6.356, 9.006, 6.13], [0.539, 3.223, 7.926], [4.599, 8.04, 7.929], [5.979, 2.67, 11.202], [9.44, 4.545, 10.274], [7.218, 6.386, 14.699], [5.016, 5.669, 5.88], [3.93, 6.607, 8.356], [5.997, 8.094, 10.431], [1.237, 7.386, 9.181], [2.55, 5.01, 11.693], [9.648, 1.973, 6.197], [4.716, 5.544, 7.458], [0.94, 0.846, 10.534], [10.43, 6.488, 8.913], [6.643, 5.344, 5.796], [5.637, 10.237, 8.719], [2.336, 6.854, 8.113], [2.965, 3.714, 7.339], [6.07, 1.26, 8.351], [7.459, 3.292, 11.326], [7.074, 7.297, 11.358], [10.417, 3.417, 6.407], [4.815, 8.59, 6.4], [6.257, 6.888, 15.907], [9.85, 0.458, 8.44], [7.382, 10.248, 10.523], [8.538, 0.26, 12.885], [2.303, 2.449, 12.144], [1.761, 7.226, 10.687], [3.967, 4.629, 5.133], [7.546, 1.38, 7.703], [0.984, 8.976, 9.005], [8.411, 9.734, 11.677], [3.644, 0.997, 6.615], [3.87, 9.921, 6.185], [9.304, 4.615, 6.176], [4.654, 3.59, 11.298], [1.226, 3.705, 5.424], [9.044, 5.85, 9.414], [8.952, 3.839, 11.638], [8.76, 9.914, 6.357], [3.258, 1.998, 5.368], [0.137, 10.205, 9.657], [7.777, 8.39, 12.34], [5.891, 2.081, 9.709], [8.722, 4.878, 12.909], [8.415, 5.172, 18.59], [2.073, 2.758, 8.292], [1.546, 7.386, 19.204], [3.307, 8.873, 21.045], [5.008, 3.531, 16.914], [8.487, 7.719, 19.195], [1.555, 7.759, 21.331], [0.086, 9.657, 18.376], [1.621, 1.996, 19.148], [8.655, 9.632, 15.516], [5.13, 7.98, 15.591], [6.761, 2.916, 17.357], [5.033, 2.32, 19.266], [0.859, 4.821, 18.078], [1.509, 0.967, 15.099], [10.138, 6.151, 18.731], [3.088, 9.798, 17.717], [10.306, 10.346, 22.433], [8.554, 3.944, 22.86], [5.053, 3.943, 22.867], [3.464, 4.494, 17.903], [8.557, 1.138, 22.808], [1.557, 9.198, 22.857], [5.018, 7.191, 19.144], [10.235, 7.364, 17.108], [6.314, 4.133, 13.826], [10.304, 8.874, 21.044], [8.554, 9.196, 22.859], [5.055, 6.386, 22.81], [3.306, 5.093, 22.436], [10.302, 1.096, 20.849], [3.307, 10.343, 22.436], [1.552, 6.388, 22.802], [8.664, 2.339, 19.276], [1.551, 1.139, 22.806], [1.502, 8.613, 17.265], [10.163, 1.076, 18.694], [1.764, 3.052, 15.344], [6.805, 10.344, 22.436], [3.308, 3.624, 21.045], [8.553, 2.508, 21.334], [8.285, 0.124, 18.143], [6.801, 3.625, 21.046], [3.307, 1.097, 20.854], [5.056, 9.194, 22.863], [1.717, 3.227, 17.281], [6.8, 6.347, 20.854], [2.774, 7.121, 16.878], [6.803, 8.875, 21.044], [3.314, 0.168, 14.944], [10.305, 6.346, 20.849], [8.554, 7.759, 21.333], [6.804, 5.093, 22.438], [3.254, 6.342, 18.596], [6.474, 6.098, 12.204], [8.877, 8.892, 17.322], [4.876, 2.587, 15.205], [4.733, 9.898, 16.023], [1.558, 3.946, 22.859], [3.306, 6.347, 20.852], [5.058, 1.137, 22.812], [5.444, 0.235, 17.77], [8.556, 6.385, 22.803], [3.566, 0.934, 18.749], [6.938, 6.425, 18.706], [10.306, 3.622, 21.044], [5.055, 7.757, 21.335], [1.557, 2.508, 21.332], [10.306, 5.094, 22.433], [0.952, 9.645, 15.724], [6.881, 1.486, 18.662], [7.228, 7.633, 17.028], [5.054, 2.506, 21.336], [6.804, 1.099, 20.852], [6.184, 2.408, 14.103], [3.433, 2.082, 17.189], [0.375, 1.65, 16.922], [6.103, 10.488, 14.679], [7.84, 0.223, 14.494], [1.855, 5.995, 14.341], [7.78, 1.975, 14.719], [3.909, 9.929, 12.228], [0.792, 0.79, 13.275]]}, "structure_after_r2SCAN": {"cell_angstrom": [10.5, 10.5, 28.0], "elements": "O Si O Si O O O Si O O Si Si O O Si Si O Si O Si O O O O O O Si O O Si Si O Si O O O O O O O O O Si O Si Si Si Si O O O O O O O O Si Si O O O O Si Si O O Si O O O O Si O O Hf O Hf O O O O O O O Hf Hf O Hf O O O O O O O O O O O Hf O Hf O O O Hf Hf O Hf O Hf O O O O Hf O O O O O Hf Hf Hf O Hf O Hf O O O O O Hf Hf O Hf Hf Hf O Hf O Hf O Ge O O O Ge Rb O Rb O", "tags": "100110101110011100010110001110011100100000011001011110001000101100111110121121111111111222122111222222212111222122212121222111112221211222211122111111111", "positions_angstrom": [[5.877, 1.528, 12.487], [8.084, 5.656, 6.561], [2.458, 1.23, 7.757], [0.877, 1.586, 11.997], [4.079, 6.211, 9.913], [4.621, 7.228, 5.466], [2.544, 3.06, 9.762], [8.967, 0.831, 7.145], [3.722, 7.149, 12.504], [8.289, 6.733, 10.448], [3.05, 3.478, 11.229], [7.81, 8.662, 6.762], [7.625, 8.585, 8.396], [9.723, 9.451, 10.806], [3.13, 6.441, 11.259], [6.621, 9.224, 9.488], [8.011, 5.58, 8.189], [2.859, 3.557, 5.728], [8.404, 7.239, 6.234], [7.279, 5.206, 13.398], [5.014, 1.647, 7.204], [5.922, 5.14, 16.895], [10.102, 2.61, 11.953], [6.356, 9.006, 6.13], [0.539, 3.223, 7.926], [4.599, 8.04, 7.929], [5.997, 2.575, 11.22], [9.456, 4.457, 10.231], [7.294, 6.123, 14.737], [5.016, 5.669, 5.88], [3.93, 6.607, 8.356], [6.011, 8.03, 10.409], [1.24, 7.386, 9.184], [2.54, 4.934, 11.639], [9.648, 1.973, 6.197], [4.716, 5.544, 7.458], [0.949, 0.78, 10.555], [10.43, 6.488, 8.913], [6.643, 5.344, 5.796], [5.637, 10.237, 8.719], [2.336, 6.854, 8.113], [2.965, 3.714, 7.339], [6.07, 1.26, 8.351], [7.496, 3.164, 11.302], [7.064, 7.21, 11.352], [10.417, 3.417, 6.407], [4.815, 8.59, 6.4], [6.324, 6.477, 15.985], [9.85, 0.458, 8.44], [7.349, 10.204, 10.578], [8.582, 0.078, 12.98], [2.3, 2.385, 12.166], [1.79, 7.205, 10.681], [3.967, 4.629, 5.133], [7.546, 1.38, 7.703], [0.984, 8.976, 9.005], [8.4, 9.649, 11.7], [3.644, 0.997, 6.615], [3.87, 9.921, 6.185], [9.304, 4.615, 6.176], [4.66, 3.483, 11.38], [1.226, 3.705, 5.424], [9.063, 5.8, 9.413], [8.989, 3.726, 11.595], [8.76, 9.914, 6.357], [3.258, 1.998, 5.368], [0.119, 10.185, 9.658], [7.767, 8.293, 12.336], [5.866, 2.073, 9.702], [8.763, 4.761, 12.858], [8.515, 4.688, 18.635], [2.073, 2.758, 8.292], [1.63, 6.889, 19.281], [3.41, 8.291, 21.128], [5.107, 3.066, 16.989], [8.6, 7.205, 19.264], [1.658, 7.177, 21.413], [0.183, 9.142, 18.406], [1.736, 1.448, 19.226], [8.68, 9.381, 15.613], [5.15, 7.521, 15.685], [6.826, 2.366, 17.422], [5.136, 1.753, 19.367], [1.001, 4.32, 18.228], [1.518, 0.53, 15.154], [10.239, 5.66, 18.791], [3.159, 9.307, 17.738], [10.408, 9.764, 22.516], [8.657, 3.361, 22.942], [5.156, 3.361, 22.95], [3.581, 3.995, 18.001], [8.66, 0.555, 22.891], [1.66, 8.615, 22.94], [5.108, 6.649, 19.232], [10.316, 6.863, 17.153], [6.378, 3.946, 13.743], [10.407, 8.291, 21.127], [8.656, 8.613, 22.942], [5.157, 5.804, 22.892], [3.409, 4.511, 22.518], [10.405, 0.514, 20.932], [3.41, 9.76, 22.519], [1.655, 5.805, 22.885], [8.754, 1.796, 19.354], [1.654, 0.557, 22.889], [1.579, 8.105, 17.284], [10.257, 0.537, 18.782], [1.843, 2.582, 15.466], [6.908, 9.762, 22.518], [3.41, 3.041, 21.127], [8.656, 1.926, 21.416], [8.378, -0.437, 18.291], [6.904, 3.042, 21.129], [3.41, 0.514, 20.936], [5.158, 8.612, 22.946], [1.827, 2.717, 17.395], [6.902, 5.765, 20.936], [2.861, 6.597, 16.967], [6.905, 8.293, 21.126], [3.34, -0.208, 15.004], [10.407, 5.763, 20.932], [8.656, 7.176, 21.416], [6.906, 4.51, 22.52], [3.325, 5.83, 18.689], [6.494, 6.001, 12.218], [8.97, 8.427, 17.322], [4.905, 2.409, 15.168], [4.76, 9.456, 16.056], [1.66, 3.363, 22.942], [3.409, 5.764, 20.935], [5.161, 0.555, 22.894], [5.53, -0.281, 17.803], [8.659, 5.802, 22.886], [3.664, 0.408, 18.814], [7.052, 5.944, 18.771], [10.409, 3.039, 21.127], [5.158, 7.174, 21.417], [1.659, 1.925, 21.415], [10.409, 4.511, 22.515], [1.011, 9.146, 15.753], [6.972, 0.944, 18.736], [7.299, 7.207, 17.105], [5.157, 1.924, 21.419], [6.906, 0.516, 20.934], [6.231, 2.248, 14.08], [3.569, 1.592, 17.266], [0.466, 1.144, 17.014], [6.112, 10.052, 14.709], [7.815, -0.073, 14.559], [2.354, 5.465, 14.43], [7.72, 1.681, 14.803], [3.926, 9.795, 12.232], [0.86, 0.618, 13.282]]}, "run_times": ["melt and quench of 2 cells with the learned potential PET-MAD, 64 runs (153 atoms): 1,929 to 5,661 s each on 4 vCPUs (AMD EPYC, Intel Xeon).", "r²SCAN relaxation, 128 runs (153 atoms): 96 to 841 s each on 16 vCPUs (AMD EPYC, Intel Xeon).", "HSE06 single point, 4 runs (153 atoms): 446 to 728 s each on 16 vCPUs (AMD EPYC, Intel Xeon)."]}